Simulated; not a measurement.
{"material": "amorphous Nd₀.₆Si₀.₄O₁.₇ on 4H-SiC", "family": "amorphous insulators on GaN and silicon carbide", "design": {"channel": "4H-SiC", "host": "Nd", "guest": "Si", "share": 0.4, "nitrogen": 0}, "what": "one periodic stack of amorphous Nd₀.₆Si₀.₄O₁.₇ and 4H-SiC(0001), with two interfaces", "formula": "Nd22C120H24O75Si135", "method": "Quenched from the melt with the learned potential PET-MAD, and partly relaxed in r²SCAN (our DFT code) with the channel's inner planes held. The barriers use this stack's line-up, HSE06 edges for the channel, and dielectric-dependent PBE0 edges for the vibrating glass. The channel is two mirrored halves, whose backs are capped with hydrogen and face each other across a gap.", "check_against_measurements": {"summary": "Barriers for holes were compared with 18 photoemission values from three groups, mostly of simple oxides on GaN. A change of insulator within one group's values was 0.63 eV off, against 1.03 eV for predicting no change, but among the metal oxides alone it was hardly better than predicting no change. Barriers for electrons failed the same check (1.6 eV off, no better than no change), and oxynitrides, the interface's own dipole and the other properties are unchecked.", "properties": {"barrier for holes": {"bar": "missed, with an error in a change of 0.63 eV, where 0.5 was allowed and predicting no change gives 1.03", "least_change_taken_as_resolved": "0.65 eV"}}, "failed": {"barrier for electrons": "an error in a change of 1.63 eV, against a bar of 0.50 and 1.60 for predicting no change"}}, "known_limit": "Against 12 measured cases on GaN and SiC, ten of this method's conduction edges were within about 0.8 eV, as often high as low. MgO's was about 3 eV too low, and that of an oxide of Al and Ti 1.5 eV too high. So a change in the barrier for electrons between insulators was no better than predicting none. Where our DFT code holds a lanthanide's 4f shell in the core, it uses pslibrary's PAW files with an added f projector. That projector was set by agreement with VASP, so a repeat in VASP isn't wholly independent.", "caveats": ["The learned potential treated Nd as La. DFT has Nd with its 4f shell in the core, so the edges leave out any 4f levels.", "By our own rule, a cell is partly crystallised if its cations' strongest Bragg peak is over half a perfect crystal's. Glassy ones have 0.15 to 0.4 of it, and some lie between.", "The hybrid's gaps of these glasses can miss those of real films by about 2 eV either way. Silica's is 9.9 eV against a measured 8.9 (Afanas'ev and Stesmans, 2000), and MgO's barriers on GaN are 2.3 eV for holes and 0.1 for electrons, against a measured 1.2 and 2.8 (Supardan and colleagues, 2019)."], "quench_ps": 13.8, "partly_crystallised": false, "strongest_bragg_peak_of_the_cations": 0.248, "barriers_ev": {"electrons": 0.855, "holes": 2.532}, "r2scan_gap_at_one_k_point_ev": 2.79, "largest_force_left_ev_angstrom": 0.085, "structure_from_learned_potential": {"lattice_angstrom": [[9.228, 5.328, 0.0], [-9.228, 5.328, 0.0], [0.0, 0.0, 46.49]], "sites_fractional": [["Si", 0.9989, 0.4991, 0.59], ["Si", 0.1624, 0.8319, 0.5888], ["Si", 0.9982, 0.0006, 0.5884], ["Si", 0.1677, 0.3341, 0.589], ["Si", 0.3333, 0.6677, 0.59], ["Si", 0.331, 0.1679, 0.5886], ["Si", 0.499, 0.5, 0.588], ["Si", 0.6673, 0.8357, 0.5906], ["Si", 0.4992, 0.0039, 0.5903], ["Si", 0.6697, 0.3376, 0.5914], ["Si", 0.8348, 0.6694, 0.5904], ["Si", 0.8323, 0.163, 0.5876], ["C", 0.1658, 0.6661, 0.5762], ["C", 0.3316, 0.0009, 0.5767], ["C", 0.1661, 0.1679, 0.5753], ["C", 0.3332, 0.5012, 0.5757], ["C", 0.5005, 0.8365, 0.5772], ["C", 0.501, 0.3333, 0.5763], ["C", 0.6658, 0.6678, 0.577], ["C", 0.8311, 0.997, 0.575], ["C", 0.6659, 0.1692, 0.5765], ["C", 0.8339, 0.5017, 0.5766], ["C", 0.9985, 0.8339, 0.5754], ["C", 0.0009, 0.3335, 0.5762], ["Si", 0.1661, 0.6663, 0.5355], ["Si", 0.3331, 0.0002, 0.5354], ["Si", 0.1665, 0.167, 0.5349], ["Si", 0.3331, 0.5002, 0.5351], ["Si", 0.5004, 0.8342, 0.5359], ["Si", 0.5005, 0.3332, 0.5353], ["Si", 0.6666, 0.6672, 0.5356], ["Si", 0.8324, 0.9987, 0.5349], ["Si", 0.6661, 0.1673, 0.5356], ["Si", 0.8334, 0.5003, 0.5357], ["Si", 0.9994, 0.8329, 0.5352], ["Si", 0.0005, 0.3337, 0.5353], ["C", 0.1667, 0.5, 0.5219], ["C", 0.3333, 0.8333, 0.5219], ["C", 0.1667, 1.0, 0.5219], ["C", 0.3333, 0.3333, 0.5219], ["C", 0.5, 0.6667, 0.5219], ["C", 0.5, 0.1667, 0.5219], ["C", 0.6667, 0.5, 0.5219], ["C", 0.8333, 0.8333, 0.5219], ["C", 0.6667, 1.0, 0.5219], ["C", 0.8333, 0.3333, 0.5219], ["C", 0.0, 0.6667, 0.5219], ["C", 0.0, 0.1667, 0.5219], ["Si", 0.1667, 0.5, 0.4811], ["Si", 0.3333, 0.8333, 0.4811], ["Si", 0.1667, 1.0, 0.4811], ["Si", 0.3333, 0.3333, 0.4811], ["Si", 0.5, 0.6667, 0.4811], ["Si", 0.5, 0.1667, 0.4811], ["Si", 0.6667, 0.5, 0.4811], ["Si", 0.8333, 0.8333, 0.4811], ["Si", 0.6667, 1.0, 0.4811], ["Si", 0.8333, 0.3333, 0.4811], ["Si", 0.0, 0.6667, 0.4811], ["Si", 0.0, 0.1667, 0.4811], ["C", 0.1667, 0.6667, 0.4676], ["C", 0.3333, 0.0, 0.4676], ["C", 0.1667, 0.1667, 0.4676], ["C", 0.3333, 0.5, 0.4676], ["C", 0.5, 0.8333, 0.4676], ["C", 0.5, 0.3333, 0.4676], ["C", 0.6667, 0.6667, 0.4676], ["C", 0.8333, 0.0, 0.4676], ["C", 0.6667, 0.1667, 0.4676], ["C", 0.8333, 0.5, 0.4676], ["C", 0.0, 0.8333, 0.4676], ["C", 0.0, 0.3333, 0.4676], ["Si", 0.1667, 0.6667, 0.427], ["Si", 0.3333, 0.0, 0.427], ["Si", 0.1667, 0.1667, 0.427], ["Si", 0.3333, 0.5, 0.427], ["Si", 0.5, 0.8333, 0.427], ["Si", 0.5, 0.3333, 0.427], ["Si", 0.6667, 0.6667, 0.427], ["Si", 0.8333, 0.0, 0.427], ["Si", 0.6667, 0.1667, 0.427], ["Si", 0.8333, 0.5, 0.427], ["Si", 0.0, 0.8333, 0.427], ["Si", 0.0, 0.3333, 0.427], ["C", 1.0, 0.5, 0.4136], ["C", 0.1667, 0.8333, 0.4136], ["C", 0.0, 0.0, 0.4136], ["C", 0.1667, 0.3333, 0.4136], ["C", 0.3333, 0.6667, 0.4136], ["C", 0.3333, 0.1667, 0.4136], ["C", 0.5, 0.5, 0.4136], ["C", 0.6667, 0.8333, 0.4136], ["C", 0.5, 1.0, 0.4136], ["C", 0.6667, 0.3333, 0.4136], ["C", 0.8333, 0.6667, 0.4136], ["C", 0.8333, 0.1667, 0.4136], ["Si", 1.0, 0.5, 0.3728], ["Si", 0.1667, 0.8333, 0.3728], ["Si", 0.0, 0.0, 0.3728], ["Si", 0.1667, 0.3333, 0.3728], ["Si", 0.3333, 0.6667, 0.3728], ["Si", 0.3333, 0.1667, 0.3728], ["Si", 0.5, 0.5, 0.3728], ["Si", 0.6667, 0.8333, 0.3728], ["Si", 0.5, 1.0, 0.3728], ["Si", 0.6667, 0.3333, 0.3728], ["Si", 0.8333, 0.6667, 0.3728], ["Si", 0.8333, 0.1667, 0.3728], ["C", 0.1667, 0.6667, 0.3593], ["C", 0.3333, 0.0, 0.3593], ["C", 0.1667, 0.1667, 0.3593], ["C", 0.3333, 0.5, 0.3593], ["C", 0.5, 0.8333, 0.3593], ["C", 0.5, 0.3333, 0.3593], ["C", 0.6667, 0.6667, 0.3593], ["C", 0.8333, 0.0, 0.3593], ["C", 0.6667, 0.1667, 0.3593], ["C", 0.8333, 0.5, 0.3593], ["C", 0.0, 0.8333, 0.3593], ["C", 0.0, 0.3333, 0.3593], ["H", 0.1667, 0.6667, 0.3362], ["H", 0.3333, 0.0, 0.3362], ["H", 0.1667, 0.1667, 0.3362], ["H", 0.3333, 0.5, 0.3362], ["H", 0.5, 0.8333, 0.3362], ["H", 0.5, 0.3333, 0.3362], ["H", 0.6667, 0.6667, 0.3362], ["H", 0.8333, 0.0, 0.3362], ["H", 0.6667, 0.1667, 0.3362], ["H", 0.8333, 0.5, 0.3362], ["H", 0.0, 0.8333, 0.3362], ["H", 0.0, 0.3333, 0.3362], ["Si", 0.9979, 0.5003, 0.0004], ["Si", 0.1637, 0.8342, 0.9973], ["Si", 0.995, 0.0001, 0.001], ["Si", 0.1657, 0.3308, 0.0003], ["Si", 0.3284, 0.6653, 0.9976], ["Si", 0.3349, 0.1703, 0.0005], ["Si", 0.497, 0.5027, 0.0015], ["Si", 0.6643, 0.8369, 0.0006], ["Si", 0.5009, 0.004, 0.9978], ["Si", 0.6655, 0.3378, 0.0024], ["Si", 0.8285, 0.669, 0.0006], ["Si", 0.8335, 0.1704, 0.0023], ["C", 0.1648, 0.669, 0.0125], ["C", 0.3325, 0.0011, 0.0118], ["C", 0.1654, 0.1639, 0.0135], ["C", 0.3303, 0.501, 0.0133], ["C", 0.4962, 0.8346, 0.0121], ["C", 0.4982, 0.3359, 0.0149], ["C", 0.6628, 0.6698, 0.0138], ["C", 0.8312, 0.0019, 0.0148], ["C", 0.6656, 0.1695, 0.0134], ["C", 0.8323, 0.5029, 0.0141], ["C", 0.9988, 0.835, 0.0128], ["C", 0.0005, 0.335, 0.0141], ["Si", 0.1667, 0.6676, 0.0535], ["Si", 0.3329, 0.9996, 0.0534], ["Si", 0.1666, 0.1659, 0.0543], ["Si", 0.3327, 0.5007, 0.054], ["Si", 0.4987, 0.8333, 0.0534], ["Si", 0.4994, 0.3336, 0.055], ["Si", 0.6658, 0.6674, 0.0544], ["Si", 0.833, 0.0001, 0.0549], ["Si", 0.6661, 0.1667, 0.0544], ["Si", 0.8335, 0.5007, 0.0545], ["Si", 0.0005, 0.8337, 0.0539], ["Si", 0.0004, 0.3339, 0.0545], ["C", 0.1667, 0.5, 0.0676], ["C", 0.3333, 0.8333, 0.0676], ["C", 0.1667, 1.0, 0.0676], ["C", 0.3333, 0.3333, 0.0676], ["C", 0.5, 0.6667, 0.0676], ["C", 0.5, 0.1667, 0.0676], ["C", 0.6667, 0.5, 0.0676], ["C", 0.8333, 0.8333, 0.0676], ["C", 0.6667, 1.0, 0.0676], ["C", 0.8333, 0.3333, 0.0676], ["C", 0.0, 0.6667, 0.0676], ["C", 0.0, 0.1667, 0.0676], ["Si", 0.1667, 0.5, 0.1083], ["Si", 0.3333, 0.8333, 0.1083], ["Si", 0.1667, 1.0, 0.1083], ["Si", 0.3333, 0.3333, 0.1083], ["Si", 0.5, 0.6667, 0.1083], ["Si", 0.5, 0.1667, 0.1083], ["Si", 0.6667, 0.5, 0.1083], ["Si", 0.8333, 0.8333, 0.1083], ["Si", 0.6667, 1.0, 0.1083], ["Si", 0.8333, 0.3333, 0.1083], ["Si", 0.0, 0.6667, 0.1083], ["Si", 0.0, 0.1667, 0.1083], ["C", 0.1667, 0.6667, 0.1219], ["C", 0.3333, 0.0, 0.1219], ["C", 0.1667, 0.1667, 0.1219], ["C", 0.3333, 0.5, 0.1219], ["C", 0.5, 0.8333, 0.1219], ["C", 0.5, 0.3333, 0.1219], ["C", 0.6667, 0.6667, 0.1219], ["C", 0.8333, 0.0, 0.1219], ["C", 0.6667, 0.1667, 0.1219], ["C", 0.8333, 0.5, 0.1219], ["C", 0.0, 0.8333, 0.1219], ["C", 0.0, 0.3333, 0.1219], ["Si", 0.1667, 0.6667, 0.1625], ["Si", 0.3333, 0.0, 0.1625], ["Si", 0.1667, 0.1667, 0.1625], ["Si", 0.3333, 0.5, 0.1625], ["Si", 0.5, 0.8333, 0.1625], ["Si", 0.5, 0.3333, 0.1625], ["Si", 0.6667, 0.6667, 0.1625], ["Si", 0.8333, 0.0, 0.1625], ["Si", 0.6667, 0.1667, 0.1625], ["Si", 0.8333, 0.5, 0.1625], ["Si", 0.0, 0.8333, 0.1625], ["Si", 0.0, 0.3333, 0.1625], ["C", 1.0, 0.5, 0.1759], ["C", 0.1667, 0.8333, 0.1759], ["C", 0.0, 0.0, 0.1759], ["C", 0.1667, 0.3333, 0.1759], ["C", 0.3333, 0.6667, 0.1759], ["C", 0.3333, 0.1667, 0.1759], ["C", 0.5, 0.5, 0.1759], ["C", 0.6667, 0.8333, 0.1759], ["C", 0.5, 1.0, 0.1759], ["C", 0.6667, 0.3333, 0.1759], ["C", 0.8333, 0.6667, 0.1759], ["C", 0.8333, 0.1667, 0.1759], ["Si", 1.0, 0.5, 0.2166], ["Si", 0.1667, 0.8333, 0.2166], ["Si", 0.0, 0.0, 0.2166], ["Si", 0.1667, 0.3333, 0.2166], ["Si", 0.3333, 0.6667, 0.2166], ["Si", 0.3333, 0.1667, 0.2166], ["Si", 0.5, 0.5, 0.2166], ["Si", 0.6667, 0.8333, 0.2166], ["Si", 0.5, 1.0, 0.2166], ["Si", 0.6667, 0.3333, 0.2166], ["Si", 0.8333, 0.6667, 0.2166], ["Si", 0.8333, 0.1667, 0.2166], ["C", 0.1667, 0.6667, 0.2302], ["C", 0.3333, 0.0, 0.2302], ["C", 0.1667, 0.1667, 0.2302], ["C", 0.3333, 0.5, 0.2302], ["C", 0.5, 0.8333, 0.2302], ["C", 0.5, 0.3333, 0.2302], ["C", 0.6667, 0.6667, 0.2302], ["C", 0.8333, 0.0, 0.2302], ["C", 0.6667, 0.1667, 0.2302], ["C", 0.8333, 0.5, 0.2302], ["C", 0.0, 0.8333, 0.2302], ["C", 0.0, 0.3333, 0.2302], ["H", 0.1667, 0.6667, 0.2532], ["H", 0.3333, 0.0, 0.2532], ["H", 0.1667, 0.1667, 0.2532], ["H", 0.3333, 0.5, 0.2532], ["H", 0.5, 0.8333, 0.2532], ["H", 0.5, 0.3333, 0.2532], ["H", 0.6667, 0.6667, 0.2532], ["H", 0.8333, 0.0, 0.2532], ["H", 0.6667, 0.1667, 0.2532], ["H", 0.8333, 0.5, 0.2532], ["H", 0.0, 0.8333, 0.2532], ["H", 0.0, 0.3333, 0.2532], ["O", 0.685, 0.864, 0.9651], ["O", 0.4538, 0.2083, 0.7497], ["O", 0.8309, 0.1494, 0.622], ["Si", 0.8251, 0.0095, 0.9526], ["O", 0.0865, 0.4761, 0.7487], ["O", 0.8884, 0.1056, 0.8255], ["O", 0.6477, 0.3424, 0.9666], ["Nd", 0.1745, 0.663, 0.6557], ["O", 0.5185, 0.8735, 0.6683], ["O", 0.1594, 0.6367, 0.9086], ["O", 0.2164, 0.0984, 0.8371], ["O", 0.956, 0.6863, 0.6816], ["Si", 0.7179, 0.5087, 0.7428], ["O", 0.5183, 0.2892, 0.8068], ["O", 0.1588, 0.836, 0.9619], ["O", 0.6442, 0.7314, 0.6801], ["O", 0.1555, 0.8292, 0.6239], ["O", 0.9973, 0.49, 0.6255], ["O", 0.4823, 0.4781, 0.6243], ["Si", 0.1967, 0.0933, 0.8029], ["O", 0.9703, 0.0039, 0.9648], ["Nd", 0.1206, 0.4273, 0.9307], ["Nd", 0.4019, 0.0526, 0.8596], ["O", 0.3242, 0.1848, 0.625], ["O", 0.1028, 0.2571, 0.7226], ["Si", 0.8855, 0.0158, 0.7975], ["Nd", 0.3487, 0.316, 0.7221], ["O", 0.7578, 0.7364, 0.8839], ["O", 0.956, 0.7527, 0.8467], ["Nd", 0.7196, 0.9454, 0.8725], ["Nd", 0.9265, 0.3512, 0.7937], ["O", 0.1718, 0.5086, 0.695], ["Si", 0.4141, 0.7639, 0.8447], ["O", 0.4981, 0.4871, 0.9659], ["Nd", 0.6856, 0.5436, 0.6608], ["O", 0.3247, 0.0366, 0.9047], ["Si", 0.6699, 0.8696, 0.6602], ["O", 0.9767, 0.996, 0.8744], ["Nd", 0.3519, 0.8437, 0.9275], ["O", 0.6291, 0.437, 0.7131], ["O", 0.8943, 0.2926, 0.7086], ["Si", 0.642, 0.3937, 0.831], ["Nd", 0.6473, 0.1881, 0.7273], ["O", 0.5117, 0.0165, 0.9628], ["Si", 0.0662, 0.3869, 0.7179], ["O", 0.8469, 0.6789, 0.7356], ["Nd", 0.5443, 0.8821, 0.784], ["O", 0.784, 0.4082, 0.7537], ["O", 0.5902, 0.1466, 0.6772], ["Si", 0.9868, 0.7536, 0.7139], ["O", 0.4096, 0.5273, 0.7409], ["O", 0.8314, 0.157, 0.9664], ["O", 0.32, 0.7396, 0.7571], ["Nd", 0.8774, 0.0232, 0.7213], ["O", 0.1919, 0.3373, 0.625], ["O", 0.5695, 0.0203, 0.8939], ["O", 0.9866, 0.4874, 0.9656], ["Si", 0.4751, 0.9997, 0.6603], ["Nd", 0.4393, 0.7105, 0.714], ["Nd", 0.1543, 0.0738, 0.9229], ["O", 0.8037, 0.0158, 0.6737], ["O", 0.2766, 0.7787, 0.8544], ["Nd", 0.4256, 0.4835, 0.798], ["O", 0.1083, 0.7261, 0.7292], ["O", 0.3134, 0.9324, 0.6729], ["O", 0.2012, 0.2924, 0.902], ["O", 0.3982, 0.6784, 0.8148], ["Nd", 0.1211, 0.2496, 0.8548], ["O", 0.3617, 0.3429, 0.6715], ["Si", 0.9304, 0.8259, 0.8755], ["O", 0.877, 0.1068, 0.7702], ["Nd", 0.8615, 0.692, 0.8], ["O", 0.3592, 0.1992, 0.9644], ["O", 0.3063, 0.0338, 0.7915], ["O", 0.6226, 0.9369, 0.733], ["Si", 0.5061, 0.3503, 0.9529], ["Nd", 0.1065, 0.96, 0.6572], ["O", 0.5878, 0.3136, 0.8613], ["O", 0.8056, 0.4398, 0.8218], ["O", 0.8288, 0.0415, 0.9193], ["Nd", 0.0388, 0.582, 0.8629], ["O", 0.7493, 0.8505, 0.7969], ["Nd", 0.8327, 0.2818, 0.6551], ["O", 0.4845, 0.7189, 0.8711], ["O", 0.5378, 0.3583, 0.9195], ["O", 0.0021, 0.0059, 0.6231], ["O", 0.2361, 0.2444, 0.7877], ["O", 0.5376, 0.9334, 0.8356], ["Si", 0.4681, 0.1645, 0.7821], ["O", 0.6447, 0.5394, 0.7703], ["O", 0.3554, 0.4151, 0.8453], ["O", 0.8185, 0.6699, 0.9663], ["Si", 0.3347, 0.3362, 0.6377], ["O", 0.6787, 0.3497, 0.6269], ["O", 0.0612, 0.4216, 0.8343], ["Si", 0.145, 0.6524, 0.7566], ["O", 0.5915, 0.1195, 0.7806], ["O", 0.023, 0.9804, 0.7945], ["Nd", 0.9319, 0.6222, 0.9327], ["O", 0.4954, 0.0173, 0.6258], ["O", 0.8901, 0.3976, 0.9042], ["Nd", 0.6852, 0.2107, 0.9235], ["O", 0.0527, 0.637, 0.785], ["O", 0.0317, 0.9232, 0.7108], ["O", 0.3196, 0.657, 0.9627], ["O", 0.6396, 0.5454, 0.8305], ["O", 0.3307, 0.6639, 0.6247], ["O", 0.0286, 0.815, 0.9009], ["Nd", 0.5194, 0.5084, 0.8799], ["O", 0.1635, 0.3122, 0.9662], ["O", 0.832, 0.6733, 0.6253], ["O", 0.6701, 0.8364, 0.6262]]}, "structure_after_r2scan": {"lattice_angstrom": [[9.228, 5.328, 0.0], [-9.228, 5.328, 0.0], [0.0, 0.0, 46.49]], "sites_fractional": [["Si", 0.0001, 0.4967, 0.591], ["Si", 0.164, 0.8276, 0.5885], ["Si", 0.0011, 0.0025, 0.5889], ["Si", 0.1709, 0.3336, 0.5896], ["Si", 0.335, 0.6659, 0.5895], ["Si", 0.3327, 0.1672, 0.5889], ["Si", 0.5008, 0.4994, 0.5881], ["Si", 0.6672, 0.8352, 0.5904], ["Si", 0.4999, 0.0019, 0.5909], ["Si", 0.6701, 0.3369, 0.5917], ["Si", 0.8365, 0.6708, 0.5915], ["Si", 0.8341, 0.1627, 0.5882], ["C", 0.1663, 0.6625, 0.5759], ["C", 0.3328, 0.9995, 0.5771], ["C", 0.1682, 0.168, 0.5753], ["C", 0.3352, 0.5001, 0.5755], ["C", 0.5013, 0.8359, 0.577], ["C", 0.5025, 0.3328, 0.5762], ["C", 0.6677, 0.6677, 0.5773], ["C", 0.8324, 0.9968, 0.5753], ["C", 0.6667, 0.1683, 0.5771], ["C", 0.8355, 0.5023, 0.5775], ["C", 0.0002, 0.8338, 0.5759], ["C", 0.0028, 0.3326, 0.5767], ["Si", 0.166, 0.6652, 0.5355], ["Si", 0.3333, 0.0001, 0.5357], ["Si", 0.1668, 0.167, 0.5351], ["Si", 0.3333, 0.4998, 0.5352], ["Si", 0.5005, 0.8343, 0.5359], ["Si", 0.5008, 0.333, 0.5355], ["Si", 0.6671, 0.6671, 0.5358], ["Si", 0.8327, 0.9988, 0.5352], ["Si", 0.6662, 0.1671, 0.5359], ["Si", 0.8339, 0.5006, 0.5362], ["Si", 0.9994, 0.8329, 0.5355], ["Si", 0.0011, 0.3336, 0.5357], ["C", 0.1667, 0.5, 0.5219], ["C", 0.3333, 0.8333, 0.5219], ["C", 0.1667, 1.0, 0.5219], ["C", 0.3333, 0.3333, 0.5219], ["C", 0.5, 0.6667, 0.5219], ["C", 0.5, 0.1667, 0.5219], ["C", 0.6667, 0.5, 0.5219], ["C", 0.8333, 0.8333, 0.5219], ["C", 0.6667, 1.0, 0.5219], ["C", 0.8333, 0.3333, 0.5219], ["C", 0.0, 0.6667, 0.5219], ["C", 0.0, 0.1667, 0.5219], ["Si", 0.1667, 0.5, 0.4811], ["Si", 0.3333, 0.8333, 0.4811], ["Si", 0.1667, 1.0, 0.4811], ["Si", 0.3333, 0.3333, 0.4811], ["Si", 0.5, 0.6667, 0.4811], ["Si", 0.5, 0.1667, 0.4811], ["Si", 0.6667, 0.5, 0.4811], ["Si", 0.8333, 0.8333, 0.4811], ["Si", 0.6667, 1.0, 0.4811], ["Si", 0.8333, 0.3333, 0.4811], ["Si", 0.0, 0.6667, 0.4811], ["Si", 0.0, 0.1667, 0.4811], ["C", 0.1667, 0.6667, 0.4676], ["C", 0.3333, 0.0, 0.4676], ["C", 0.1667, 0.1667, 0.4676], ["C", 0.3333, 0.5, 0.4676], ["C", 0.5, 0.8333, 0.4676], ["C", 0.5, 0.3333, 0.4676], ["C", 0.6667, 0.6667, 0.4676], ["C", 0.8333, 0.0, 0.4676], ["C", 0.6667, 0.1667, 0.4676], ["C", 0.8333, 0.5, 0.4676], ["C", 0.0, 0.8333, 0.4676], ["C", 0.0, 0.3333, 0.4676], ["Si", 0.1667, 0.6667, 0.427], ["Si", 0.3333, 0.0, 0.427], ["Si", 0.1667, 0.1667, 0.427], ["Si", 0.3333, 0.5, 0.427], ["Si", 0.5, 0.8333, 0.427], ["Si", 0.5, 0.3333, 0.427], ["Si", 0.6667, 0.6667, 0.427], ["Si", 0.8333, 0.0, 0.427], ["Si", 0.6667, 0.1667, 0.427], ["Si", 0.8333, 0.5, 0.427], ["Si", 0.0, 0.8333, 0.427], ["Si", 0.0, 0.3333, 0.427], ["C", 1.0, 0.5, 0.4136], ["C", 0.1667, 0.8333, 0.4136], ["C", 0.0, 0.0, 0.4136], ["C", 0.1667, 0.3333, 0.4136], ["C", 0.3333, 0.6667, 0.4136], ["C", 0.3333, 0.1667, 0.4136], ["C", 0.5, 0.5, 0.4136], ["C", 0.6667, 0.8333, 0.4136], ["C", 0.5, 1.0, 0.4136], ["C", 0.6667, 0.3333, 0.4136], ["C", 0.8333, 0.6667, 0.4136], ["C", 0.8333, 0.1667, 0.4136], ["Si", 1.0, 0.5, 0.3728], ["Si", 0.1667, 0.8333, 0.3728], ["Si", 0.0, 0.0, 0.3728], ["Si", 0.1667, 0.3333, 0.3728], ["Si", 0.3333, 0.6667, 0.3728], ["Si", 0.3333, 0.1667, 0.3728], ["Si", 0.5, 0.5, 0.3728], ["Si", 0.6667, 0.8333, 0.3728], ["Si", 0.5, 1.0, 0.3728], ["Si", 0.6667, 0.3333, 0.3728], ["Si", 0.8333, 0.6667, 0.3728], ["Si", 0.8333, 0.1667, 0.3728], ["C", 0.1667, 0.6667, 0.3593], ["C", 0.3333, 0.0, 0.3593], ["C", 0.1667, 0.1667, 0.3593], ["C", 0.3333, 0.5, 0.3593], ["C", 0.5, 0.8333, 0.3593], ["C", 0.5, 0.3333, 0.3593], ["C", 0.6667, 0.6667, 0.3593], ["C", 0.8333, 0.0, 0.3593], ["C", 0.6667, 0.1667, 0.3593], ["C", 0.8333, 0.5, 0.3593], ["C", 0.0, 0.8333, 0.3593], ["C", 0.0, 0.3333, 0.3593], ["H", 0.1667, 0.6667, 0.3362], ["H", 0.3333, 0.0, 0.3362], ["H", 0.1667, 0.1667, 0.3362], ["H", 0.3333, 0.5, 0.3362], ["H", 0.5, 0.8333, 0.3362], ["H", 0.5, 0.3333, 0.3362], ["H", 0.6667, 0.6667, 0.3362], ["H", 0.8333, 0.0, 0.3362], ["H", 0.6667, 0.1667, 0.3362], ["H", 0.8333, 0.5, 0.3362], ["H", 0.0, 0.8333, 0.3362], ["H", 0.0, 0.3333, 0.3362], ["Si", 0.9989, 0.4981, 0.9997], ["Si", 0.1645, 0.8327, 0.9972], ["Si", 0.9959, 0.9987, 0.0007], ["Si", 0.1659, 0.3297, 0.9995], ["Si", 0.3294, 0.6641, 0.997], ["Si", 0.3346, 0.1683, 0.0003], ["Si", 0.4981, 0.5002, 0.0008], ["Si", 0.665, 0.8344, 0.0003], ["Si", 0.502, 0.0028, 0.9977], ["Si", 0.666, 0.3349, 0.0017], ["Si", 0.8298, 0.6659, 0.9996], ["Si", 0.8335, 0.1683, 0.0019], ["C", 0.1656, 0.6674, 0.0122], ["C", 0.333, 0.9999, 0.0116], ["C", 0.1658, 0.1633, 0.0131], ["C", 0.3315, 0.4997, 0.0127], ["C", 0.4972, 0.833, 0.0118], ["C", 0.4989, 0.3337, 0.0145], ["C", 0.6641, 0.6675, 0.0132], ["C", 0.8318, 0.0003, 0.0145], ["C", 0.6664, 0.1679, 0.0133], ["C", 0.8327, 0.5001, 0.0135], ["C", 0.999, 0.8335, 0.0125], ["C", 0.0006, 0.3329, 0.0137], ["Si", 0.1667, 0.6671, 0.0532], ["Si", 0.3329, 0.9994, 0.0533], ["Si", 0.1666, 0.1657, 0.0541], ["Si", 0.3329, 0.5005, 0.0536], ["Si", 0.4988, 0.8328, 0.0532], ["Si", 0.4995, 0.3333, 0.0547], ["Si", 0.6659, 0.6669, 0.054], ["Si", 0.8331, 0.9998, 0.0547], ["Si", 0.6664, 0.1666, 0.0542], ["Si", 0.8335, 0.5001, 0.0541], ["Si", 0.0003, 0.8333, 0.0536], ["Si", 0.0004, 0.3336, 0.0542], ["C", 0.1667, 0.5, 0.0676], ["C", 0.3333, 0.8333, 0.0676], ["C", 0.1667, 1.0, 0.0676], ["C", 0.3333, 0.3333, 0.0676], ["C", 0.5, 0.6667, 0.0676], ["C", 0.5, 0.1667, 0.0676], ["C", 0.6667, 0.5, 0.0676], ["C", 0.8333, 0.8333, 0.0676], ["C", 0.6667, 1.0, 0.0676], ["C", 0.8333, 0.3333, 0.0676], ["C", 0.0, 0.6667, 0.0676], ["C", 0.0, 0.1667, 0.0676], ["Si", 0.1667, 0.5, 0.1083], ["Si", 0.3333, 0.8333, 0.1083], ["Si", 0.1667, 1.0, 0.1083], ["Si", 0.3333, 0.3333, 0.1083], ["Si", 0.5, 0.6667, 0.1083], ["Si", 0.5, 0.1667, 0.1083], ["Si", 0.6667, 0.5, 0.1083], ["Si", 0.8333, 0.8333, 0.1083], ["Si", 0.6667, 1.0, 0.1083], ["Si", 0.8333, 0.3333, 0.1083], ["Si", 0.0, 0.6667, 0.1083], ["Si", 0.0, 0.1667, 0.1083], ["C", 0.1667, 0.6667, 0.1219], ["C", 0.3333, 0.0, 0.1219], ["C", 0.1667, 0.1667, 0.1219], ["C", 0.3333, 0.5, 0.1219], ["C", 0.5, 0.8333, 0.1219], ["C", 0.5, 0.3333, 0.1219], ["C", 0.6667, 0.6667, 0.1219], ["C", 0.8333, 0.0, 0.1219], ["C", 0.6667, 0.1667, 0.1219], ["C", 0.8333, 0.5, 0.1219], ["C", 0.0, 0.8333, 0.1219], ["C", 0.0, 0.3333, 0.1219], ["Si", 0.1667, 0.6667, 0.1625], ["Si", 0.3333, 0.0, 0.1625], ["Si", 0.1667, 0.1667, 0.1625], ["Si", 0.3333, 0.5, 0.1625], ["Si", 0.5, 0.8333, 0.1625], ["Si", 0.5, 0.3333, 0.1625], ["Si", 0.6667, 0.6667, 0.1625], ["Si", 0.8333, 0.0, 0.1625], ["Si", 0.6667, 0.1667, 0.1625], ["Si", 0.8333, 0.5, 0.1625], ["Si", 0.0, 0.8333, 0.1625], ["Si", 0.0, 0.3333, 0.1625], ["C", 1.0, 0.5, 0.1759], ["C", 0.1667, 0.8333, 0.1759], ["C", 0.0, 0.0, 0.1759], ["C", 0.1667, 0.3333, 0.1759], ["C", 0.3333, 0.6667, 0.1759], ["C", 0.3333, 0.1667, 0.1759], ["C", 0.5, 0.5, 0.1759], ["C", 0.6667, 0.8333, 0.1759], ["C", 0.5, 1.0, 0.1759], ["C", 0.6667, 0.3333, 0.1759], ["C", 0.8333, 0.6667, 0.1759], ["C", 0.8333, 0.1667, 0.1759], ["Si", 1.0, 0.5, 0.2166], ["Si", 0.1667, 0.8333, 0.2166], ["Si", 0.0, 0.0, 0.2166], ["Si", 0.1667, 0.3333, 0.2166], ["Si", 0.3333, 0.6667, 0.2166], ["Si", 0.3333, 0.1667, 0.2166], ["Si", 0.5, 0.5, 0.2166], ["Si", 0.6667, 0.8333, 0.2166], ["Si", 0.5, 1.0, 0.2166], ["Si", 0.6667, 0.3333, 0.2166], ["Si", 0.8333, 0.6667, 0.2166], ["Si", 0.8333, 0.1667, 0.2166], ["C", 0.1667, 0.6667, 0.2302], ["C", 0.3333, 0.0, 0.2302], ["C", 0.1667, 0.1667, 0.2302], ["C", 0.3333, 0.5, 0.2302], ["C", 0.5, 0.8333, 0.2302], ["C", 0.5, 0.3333, 0.2302], ["C", 0.6667, 0.6667, 0.2302], ["C", 0.8333, 0.0, 0.2302], ["C", 0.6667, 0.1667, 0.2302], ["C", 0.8333, 0.5, 0.2302], ["C", 0.0, 0.8333, 0.2302], ["C", 0.0, 0.3333, 0.2302], ["H", 0.1667, 0.6667, 0.2532], ["H", 0.3333, 0.0, 0.2532], ["H", 0.1667, 0.1667, 0.2532], ["H", 0.3333, 0.5, 0.2532], ["H", 0.5, 0.8333, 0.2532], ["H", 0.5, 0.3333, 0.2532], ["H", 0.6667, 0.6667, 0.2532], ["H", 0.8333, 0.0, 0.2532], ["H", 0.6667, 0.1667, 0.2532], ["H", 0.8333, 0.5, 0.2532], ["H", 0.0, 0.8333, 0.2532], ["H", 0.0, 0.3333, 0.2532], ["O", 0.6865, 0.8595, 0.9648], ["O", 0.4644, 0.1856, 0.7473], ["O", 0.8343, 0.1498, 0.6225], ["Si", 0.8254, 0.0045, 0.952], ["O", 0.0946, 0.4606, 0.7477], ["O", 0.9213, 0.1222, 0.8186], ["O", 0.6452, 0.3321, 0.9655], ["Nd", 0.1829, 0.6513, 0.6557], ["O", 0.5029, 0.8534, 0.6692], ["O", 0.167, 0.6483, 0.9076], ["O", 0.2254, 0.083, 0.8363], ["O", 0.9435, 0.65, 0.6819], ["Si", 0.7285, 0.4873, 0.7432], ["O", 0.5337, 0.2702, 0.8044], ["O", 0.1621, 0.8349, 0.9616], ["O", 0.6372, 0.7145, 0.6783], ["O", 0.1536, 0.8084, 0.6232], ["O", 0.9973, 0.4826, 0.6268], ["O", 0.4884, 0.4785, 0.6243], ["Si", 0.2103, 0.0782, 0.8018], ["O", 0.9728, 0.0032, 0.9642], ["Nd", 0.1327, 0.4388, 0.9304], ["Nd", 0.4025, 0.0332, 0.8593], ["O", 0.3328, 0.1869, 0.6249], ["O", 0.1211, 0.2491, 0.7188], ["Si", 0.9052, 0.0115, 0.7934], ["Nd", 0.3662, 0.3044, 0.7213], ["O", 0.7477, 0.7204, 0.8821], ["O", 0.9582, 0.7303, 0.8496], ["Nd", 0.7044, 0.9202, 0.8743], ["Nd", 0.9441, 0.3418, 0.793], ["O", 0.1931, 0.5107, 0.6953], ["Si", 0.4188, 0.7439, 0.8423], ["O", 0.5002, 0.4812, 0.9652], ["Nd", 0.6747, 0.5272, 0.6612], ["O", 0.3108, 0.021, 0.9029], ["Si", 0.6577, 0.8561, 0.6601], ["O", 0.9492, 0.9769, 0.8664], ["Nd", 0.3551, 0.8534, 0.9285], ["O", 0.6377, 0.4299, 0.7129], ["O", 0.9091, 0.2838, 0.7055], ["Si", 0.6533, 0.3729, 0.8293], ["Nd", 0.6596, 0.1609, 0.7271], ["O", 0.514, 0.0172, 0.9628], ["Si", 0.081, 0.378, 0.7159], ["O", 0.8611, 0.6577, 0.7377], ["Nd", 0.5566, 0.8614, 0.7826], ["O", 0.7876, 0.3781, 0.7523], ["O", 0.5795, 0.1281, 0.6788], ["Si", 0.9877, 0.7292, 0.7133], ["O", 0.4248, 0.5102, 0.7424], ["O", 0.8285, 0.1513, 0.9656], ["O", 0.3305, 0.7252, 0.7557], ["Nd", 0.8947, 0.0195, 0.7179], ["O", 0.2006, 0.3386, 0.6256], ["O", 0.5636, 0.0104, 0.896], ["O", 0.9926, 0.4862, 0.9648], ["Si", 0.4622, 0.9841, 0.661], ["Nd", 0.4486, 0.6905, 0.7144], ["Nd", 0.1572, 0.078, 0.924], ["O", 0.7904, 0.0016, 0.6739], ["O", 0.2795, 0.7601, 0.8502], ["Nd", 0.4409, 0.4625, 0.7968], ["O", 0.1205, 0.7142, 0.7271], ["O", 0.296, 0.9119, 0.6711], ["O", 0.1754, 0.2783, 0.9011], ["O", 0.4156, 0.6606, 0.8126], ["Nd", 0.1251, 0.2336, 0.8527], ["O", 0.3851, 0.3524, 0.6717], ["Si", 0.9221, 0.8169, 0.8747], ["O", 0.8953, 0.0969, 0.765], ["Nd", 0.8718, 0.6797, 0.8003], ["O", 0.3563, 0.1943, 0.9636], ["O", 0.3174, 0.0156, 0.7909], ["O", 0.6344, 0.9163, 0.7326], ["Si", 0.5058, 0.344, 0.9518], ["Nd", 0.0517, 0.8893, 0.654], ["O", 0.5918, 0.2883, 0.8593], ["O", 0.8196, 0.4257, 0.8208], ["O", 0.826, 0.0323, 0.9185], ["Nd", 0.0474, 0.5694, 0.8622], ["O", 0.7665, 0.8465, 0.7953], ["Nd", 0.8182, 0.2727, 0.655], ["O", 0.4812, 0.6947, 0.8697], ["O", 0.5307, 0.348, 0.9181], ["O", 0.0071, 0.0112, 0.6234], ["O", 0.256, 0.2299, 0.7859], ["O", 0.5462, 0.9158, 0.8352], ["Si", 0.4777, 0.1426, 0.78], ["O", 0.6628, 0.5215, 0.7718], ["O", 0.36, 0.3921, 0.8435], ["O", 0.823, 0.6612, 0.9653], ["Si", 0.3418, 0.3343, 0.6383], ["O", 0.6788, 0.3494, 0.6275], ["O", 0.0739, 0.4116, 0.8347], ["Si", 0.1545, 0.6397, 0.755], ["O", 0.5956, 0.0902, 0.7783], ["O", 0.0374, 0.9666, 0.7925], ["Nd", 0.9544, 0.6339, 0.9326], ["O", 0.4975, 0.0114, 0.6266], ["O", 0.8983, 0.4052, 0.9058], ["Nd", 0.6957, 0.208, 0.9243], ["O", 0.0586, 0.6247, 0.7831], ["O", 0.0193, 0.8943, 0.7077], ["O", 0.3215, 0.6579, 0.9618], ["O", 0.6487, 0.5245, 0.8297], ["O", 0.3345, 0.6599, 0.6241], ["O", 0.011, 0.8347, 0.9043], ["Nd", 0.5296, 0.4928, 0.8763], ["O", 0.1625, 0.3126, 0.9652], ["O", 0.8381, 0.6823, 0.627], ["O", 0.665, 0.8347, 0.626]]}, "definitions": "The barrier for holes is the channel's valence edge less the insulator's, and that for electrons is the insulator's conduction edge less the channel's. By our own rule, the glass's valence edge passes over one filled level for every 20 anions, which in oxides usually puts it 0.2 to 0.7 eV under the highest, and with nitrogen can put it further. Its conduction edge passes over up to as many empty levels that are spread over fewer than ten atoms.", "run_times": ["r²SCAN and HSE06 on the channel's crystal in our DFT code (8 atoms): 8 s on 16 vCPUs (Intel Xeon).", "melt, quench and vibrations of the glass with PET-MAD, 6 runs (100 atoms): 1,886 to 2,344 s each on 4 vCPUs (AMD EPYC).", "r²SCAN relaxation of the glass in our DFT code, 6 runs (100 atoms): 106 to 655 s each on 16 vCPUs (AMD EPYC, Intel Xeon).", "levels of the glass in our DFT code, once with HSE06 and twice with dielectric-dependent PBE0, 6 runs (100 atoms): 160 to 350 s each on 16 vCPUs (AMD EPYC, Intel Xeon).", "melt and quench of the insulator on the channel with PET-MAD, 10 runs (280 atoms): 775 to 2,357 s each on 16 vCPUs (AMD EPYC, Intel Xeon).", "r²SCAN relaxation of the stack in our DFT code, 10 runs (376 atoms): 218 to 390 s each on 16 vCPUs (AMD EPYC, Intel Xeon)."]}